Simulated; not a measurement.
{"formula": "Y6Se5", "space_group": "C2/m", "property": "surface energy and work function", "of": {"face": "(1 3 1)", "termination": "Y6Se5, with Y6Se5 at 2.84 Å beneath it as cut"}, "method": {"name": "r²SCAN+rVV10 on a slab", "program": "dft", "known_error": "In our r²SCAN tests, work functions were 0.2 eV too low on average and up to 0.7 (37 faces of 16 crystals), and five elements' mean surface energies within 21% of measurement; compounds' are untested."}, "notes": ["The surface stress is rough: in our test on one face of a metal, it went from 0.8 to 1.9 N/m with the mesh and the thickness.", "The cut breaks 10.3 Y–Se (2.84 to 2.86 Å) bonds per nm², for the two new faces together.", "The slab is bare and stoichiometric. A learned potential (PET-OMat) chose its cut and starting positions, from which r²SCAN+rVV10 relaxed it. A reconstruction may have been missed, and no other thickness was tried."], "values": {"surface_energy_J_per_m2": 0.7, "work_function_eV": 2.83, "tensile_surface_stress_averaged_over_directions_N_per_m": 1.7, "outer_atoms_move_out_from_slab_middle_A": {"Y": {"least": -0.34, "greatest": -0.18}, "Se": 0.29}}, "structure": {"cell": {"a": 6.959, "b": 12.054, "c": 6.958, "beta": 109.66}, "sites": [["Y", "4i", 0.2543, 0, 0.7513], ["Y", "8j", 0.2447, 0.3355, 0.7441], ["Se", "2a", 0, 0, 0], ["Se", "4g", 0, 0.3286, 0], ["Se", "4h", 0, 0.1651, 0.5]], "relaxed_in": "r²SCAN+rVV10", "starting_structure": "a calculated one from the Alexandria database", "slab": {"atoms": 44, "thickness_A": 11.4, "surface_cell": {"a": 8.98, "b": 11.38, "gamma": 71.5}}}, "ground_state": {"method": "r²SCAN+rVV10", "program": "dft", "energy_above_hull_meV_per_atom": 10, "magnetic_order": "none"}, "run_times": {"this_property": ["The learned potential PET-OMat, first guess at the structure, which DFT may not use (11 atoms): 8 s on 4 vCPUs (AMD EPYC).", "The learned potential PET-OMat, screening and relaxations of candidate slabs, 3 runs (at most 112 atoms): from 29 s (1 face) to 3.0 min (17 faces) on 16 vCPUs, summing to 4.5 min.", "r²SCAN+rVV10 relaxation in a fixed cell, 4 runs (cell with vacuum): from 62 s (44 atoms, 20 k-points, 5 steps) to 2.0 min (44 atoms, 18 k-points, 5 steps) on 16 vCPUs, summing to 5.2 min.", "r²SCAN+rVV10 single point, 8 runs: from 14 s (11 atoms, 640 k-points) to 1.8 min (44 atoms, 35 k-points, cell with vacuum) on 16 vCPUs, summing to 9.0 min.", "Together these used 5.0 vCPU-hours.", "These runs were for 4 cuts of its faces together."]}}